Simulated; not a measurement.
{"formula": "KPmSe2", "space_group": "R-3m", "property": "orbital make-up of the electronic states", "method": {"name": "r²SCAN+rVV10, with Löwdin's projections of the states", "program": "our DFT code", "known_error": "In our tests on 61 crystals, our DFT code and VASP agreed within 0.05 eV on a centre and 1 point on a share nine times in ten, but another choice of orbitals often changes a share by 10 to 60% of itself, and typically moves a centre by 0.1 eV, or by 0.3 for an early metal's d and 0.7 for a metal's p."}, "notes": ["Our DFT code projects the states on free atoms' orbitals, made orthogonal by Löwdin's method, and our own script averages over energy, so counts and shares are approximate.", "A shell's centre is the mean energy of the middle 80% of its filled states, over all its element's atoms, and its marks are the means around their 10% and 90% points. Its count includes its share of the bonds, so a formally empty shell has one too.", "Energies are from the valence-band top, and states are counted down to −17 eV. A shell may have gaps between its marks, so its centre is a mean and needn't be a level. Weight in a distant band can pull a mark far out, and the centre too.", "The shares of the highest filled and the lowest empty state are means over any states that are degenerate with them. Those within 0.3 eV can differ, since a flatter band nearby can outweigh that state.", "The rest of the states lies in shells that aren't named, such as most elements' outer s, or in no orbital, as between the atoms. Most metals' empty p shells aren't projected on, so their neighbours' counts and shares take in part of that weight.", "The d shell of Pm is wide enough to take in part of the neighbours' states, so its weight in the filled states can be too high.", "These states are calculated without spin–orbit coupling, which would split Se 4p.", "The remaining notes are on the crystal's structure and ground state.", "Pm is calculated as trivalent, with its 4f electrons held in the core, so their moment and levels are left out. Its PAW file is pslibrary's, regenerated with an added f projector that was set by agreement with VASP.", "The gap in r²SCAN+rVV10 is usually too narrow, but the 4f levels that are left out, above all Pr's and Tb's, can really lie inside a wide gap, and make the real one narrower still."], "structure": {"cell": {"a": 4.281, "c": 22.702}, "sites": [["K", "3a", 0, 0, 0], ["Pm", "3b", 0, 0, 0.5], ["Se", "6c", 0, 0, 0.2377]], "relaxed_in": "r²SCAN+rVV10", "starting_structure": "a calculated one from the Alexandria database"}, "values": {"filled_shells": {"K 3p": {"electrons_per_atom": 6.0, "centre_eV": -13.01, "lower_mark_eV": -13.1, "upper_mark_eV": -12.8}, "Pm 5d": {"electrons_per_atom": 1.8, "centre_eV": null, "lower_mark_eV": null, "upper_mark_eV": -1.1}, "Se 4p": {"electrons_per_atom": 4.9, "centre_eV": -1.41, "lower_mark_eV": -2.4, "upper_mark_eV": -0.5}}, "shares_within_0.3_eV_of_the_valence_band_top_percent": {"Se 4p": 95, "Pm 5d": 2, "the rest": 2}, "shares_within_0.3_eV_of_the_conduction_band_bottom_percent": {"Pm 5d": 77, "Se 4p": 9, "the rest": 14}, "shares_of_the_highest_filled_state_percent": {"Se 4p": 99, "the rest": 1}, "shares_of_the_lowest_empty_state_percent": {"Pm 5d": 79, "Se 4p": 7, "the rest": 14}}, "ground_state": {"method": "r²SCAN+rVV10", "program": "our DFT code", "energy_above_hull_meV_per_atom": 0, "magnetic_order_without_4f_moments": "none"}, "notes_on_the_results": {"notes": ["Part of Pm 5d lies far down, among the s bands, which pull its lower mark down to −9.7 eV, and can pull its centre too, which comes out at −2.37 eV, so neither is given as a value.", "The highest energy at which K 3p holds most of the states is −12.89 eV, and the next band begins 0.90 eV above that."]}, "run_times": {"this_property": ["Our DFT code, r²SCAN+rVV10 single point with density of states (4 atoms, 7×7×7 k-mesh, 15×15×15 k-mesh for the density of states): 5 s on 16 vCPUs (AMD EPYC)."]}}